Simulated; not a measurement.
{"series": "Ti(C2H4)Cl3* → TiCl3* + C2H4*, on the clean faces of conductors", "what_changes": "the face", "about": "These values are gathered from the members' own records, and the series may have further members that aren't given here. A pair of members is compared in the methods that have both. The methods disagree on it if two put it in opposite orders, each by more than any stated margin, and it's otherwise too close to tell if one is within that margin. Signs are counted likewise. A percentage is null where the mean size is within the margin. Agreement between methods doesn't show that they're right.", "quantities": [{"quantity": "the reaction's energy, in eV", "methods_and_checks": ["Plane-wave PAW DFT. rev-vdW-DF2 made the structures and vibrations, from starts that learned potentials proposed, and r²SCAN+rVV10, optB88-vdW and RPBE are single points on those structures. optB88-vdW is close kin to rev-vdW-DF2, so their agreement shows little, and RPBE has no dispersion, so it binds large fragments too weakly. A star marks what is adsorbed. Each fragment is alone in its cell on a clean face, where a film that grows is crowded and rough. Energies are electronic, with no zero-point energy unless they say so. Against 9 binding energies of H, O and small molecules on Ru, Rh and Ir, derived from measurements, the mean absolute error was 0.33 eV (29% of the mean size) in rev-vdW-DF2, 0.49 (43%) in r²SCAN+rVV10, 0.33 (29%) in optB88-vdW and 0.29 (25%) in RPBE. In rev-vdW-DF2, all of them were too strong. RPBE's error is mostly that of NH₃ and two alkanes, which it binds too weakly or not at all. In rev-vdW-DF2, 7 differences between them of over 0.2 eV (0.61 on average) were 25% off, and 100% had the right sign. So rev-vdW-DF2 missed our pass mark (0.2 eV and 25%, with differences under 50% off and 85% right in sign). Trends between faces are barely tested. No measured case had a halogen, a precursor or a large ligand, or was on Mo or a compound. In all 26 whole reactions that were checked against tabulated enthalpies (of metal halides, carbonyls and RuO₄), all four methods put the way from the gaseous precursor to the film too far uphill, by a mean 1.6 to 1.9 eV a molecule (47% to 57% of the mean size). Their spread doesn't show this error, and how it's shared among the steps is unknown."], "members": [{"member": "Al₃Ti(110)", "note": "TiCl3* has a moment in r²SCAN+rVV10 that differs from rev-vdW-DF2's by over 2 μB, so that energy may include the slab's own magnetism.", "rev-vdW-DF2": 0.52, "r²SCAN+rVV10": 0.49, "optB88-vdW": 0.5, "RPBE": 0.43}, {"member": "γ-TiAl(110)", "note": "TiCl3* has a moment, but r²SCAN+rVV10 would make the whole slab a magnet. So that method ran without spin, and its energy includes rev-vdW-DF2's change with spin, of -0.01 eV. TiCl3* has a moment in RPBE that differs from rev-vdW-DF2's by over 2 μB, so that energy may include the slab's own magnetism.", "rev-vdW-DF2": 0.54, "r²SCAN+rVV10": 0.56, "optB88-vdW": 0.63, "RPBE": 0.61}], "agreement": {"margin": 0.05, "all methods but RPBE": {"on_each_member's_sign": {"agree": 2, "disagree": 0}, "on_each_pair's_order": {"agree": 0, "disagree": 0, "too_close_to_tell": 1}}, "all methods": {"on_each_member's_sign": {"agree": 2, "disagree": 0}, "on_each_pair's_order": {"agree": 0, "disagree": 0, "too_close_to_tell": 1}}, "r²SCAN+rVV10 against rev-vdW-DF2": {"on_each_member's_sign": {"agree": 2, "disagree": 0}, "on_each_pair's_order": {"agree": 0, "disagree": 0, "too_close_to_tell": 1}, "mean_difference": -0.005, "mean_absolute_difference_as_percent_of_the_mean_size": 4.7, "mean_absolute_difference_in_changes_between_members_as_percent_of_their_mean_size": null}, "optB88-vdW against rev-vdW-DF2": {"on_each_member's_sign": {"agree": 2, "disagree": 0}, "on_each_pair's_order": {"agree": 0, "disagree": 0, "too_close_to_tell": 1}, "mean_difference": 0.035, "mean_absolute_difference_as_percent_of_the_mean_size": 10.4, "mean_absolute_difference_in_changes_between_members_as_percent_of_their_mean_size": null}, "RPBE against rev-vdW-DF2": {"on_each_member's_sign": {"agree": 2, "disagree": 0}, "on_each_pair's_order": {"agree": 0, "disagree": 0, "too_close_to_tell": 1}, "mean_difference": -0.01, "mean_absolute_difference_as_percent_of_the_mean_size": 15.1, "mean_absolute_difference_in_changes_between_members_as_percent_of_their_mean_size": null}}}, {"quantity": "the barrier, as the rise from the reactants to the highest of them, the top and the products, in eV", "methods_and_checks": ["Plane-wave PAW DFT. rev-vdW-DF2 made the structures and vibrations, from starts that learned potentials proposed, and r²SCAN+rVV10, optB88-vdW and RPBE are single points on those structures. optB88-vdW is close kin to rev-vdW-DF2, so their agreement shows little, and RPBE has no dispersion, so it binds large fragments too weakly. A star marks what is adsorbed. Each fragment is alone in its cell on a clean face, where a film that grows is crowded and rough. Energies are electronic, with no zero-point energy unless they say so. Against 15 barriers of small molecules on Ru, Rh, Ir and NiAl, derived from measurements (three are those of functionals that match molecular beams, one of them RPBE), the mean absolute error was 0.41 eV (46% of the mean size) in rev-vdW-DF2, 0.50 (55%) in r²SCAN+rVV10, 0.35 (39%) in optB88-vdW and 0.16 (18%) in RPBE. On average rev-vdW-DF2 put the 7 from the gas 0.56 eV (77%) too low, the 5 splittings on the surface 0.29 eV (31%) too low and the 3 recombinations 0.28 eV (22%) too high. In rev-vdW-DF2, 29 differences between them of over 0.2 eV (0.87 on average) were 58% off, and 86% had the right sign. So rev-vdW-DF2 missed our pass mark (0.2 eV and 25%, with differences under 50% off and 85% right in sign). RPBE met it. Trends between faces are barely tested. No measured case had a halogen, a precursor or a large ligand, or was on Mo or a silicide. In all 26 whole reactions that were checked against tabulated enthalpies (of metal halides, carbonyls and RuO₄), all four methods put the way from the gaseous precursor to the film too far uphill, by a mean 1.6 to 1.9 eV a molecule (47% to 57% of the mean size). Their spread doesn't show this error, and how it's shared among the steps is unknown."], "members": [{"member": "Al₃Ti(110)", "note": "TiCl3* has a moment in r²SCAN+rVV10 that differs from rev-vdW-DF2's by over 2 μB, so that energy may include the slab's own magnetism.", "rev-vdW-DF2": 0.59, "r²SCAN+rVV10": 0.7, "optB88-vdW": 0.57, "RPBE": 0.52}, {"member": "γ-TiAl(110)", "note": "TiCl3* has a moment, but r²SCAN+rVV10 would make the whole slab a magnet. So that method ran without spin, and its energy includes rev-vdW-DF2's change with spin, of -0.01 eV. TiCl3* has a moment in RPBE that differs from rev-vdW-DF2's by over 2 μB, so that energy may include the slab's own magnetism.", "rev-vdW-DF2": 0.61, "r²SCAN+rVV10": 0.72, "optB88-vdW": 0.63, "RPBE": 0.61}], "agreement": {"margin": 0.05, "all methods but RPBE": {"on_each_member's_sign": {"agree": 2, "disagree": 0}, "on_each_pair's_order": {"agree": 0, "disagree": 0, "too_close_to_tell": 1}}, "all methods": {"on_each_member's_sign": {"agree": 2, "disagree": 0}, "on_each_pair's_order": {"agree": 0, "disagree": 0, "too_close_to_tell": 1}}, "r²SCAN+rVV10 against rev-vdW-DF2": {"on_each_member's_sign": {"agree": 2, "disagree": 0}, "on_each_pair's_order": {"agree": 0, "disagree": 0, "too_close_to_tell": 1}, "mean_difference": 0.11, "mean_absolute_difference_as_percent_of_the_mean_size": 18.3, "mean_absolute_difference_in_changes_between_members_as_percent_of_their_mean_size": null}, "optB88-vdW against rev-vdW-DF2": {"on_each_member's_sign": {"agree": 2, "disagree": 0}, "on_each_pair's_order": {"agree": 0, "disagree": 0, "too_close_to_tell": 1}, "mean_difference": 0.0, "mean_absolute_difference_as_percent_of_the_mean_size": 3.3, "mean_absolute_difference_in_changes_between_members_as_percent_of_their_mean_size": null}, "RPBE against rev-vdW-DF2": {"on_each_member's_sign": {"agree": 2, "disagree": 0}, "on_each_pair's_order": {"agree": 0, "disagree": 0, "too_close_to_tell": 1}, "mean_difference": -0.035, "mean_absolute_difference_as_percent_of_the_mean_size": 5.8, "mean_absolute_difference_in_changes_between_members_as_percent_of_their_mean_size": null}}}]}